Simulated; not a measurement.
{"formula": "Zr2CoCuZn", "space_group": "P2_1/m", "property": "relaxed structure and formation energy", "method": {"name": "r²SCAN", "program": "dft", "known_error": "On magnetic metals in our tests, it missed measured formation enthalpies by 0.08 eV per atom and volumes by 2% on average. Its competing phases and elements may have used any of our builds. Put on one zero, their energies agreed within 0.13 meV per atom in nine of ten, but about one magnetic run in fifty ended in another state."}, "notes": ["A learned potential took the relaxation's first steps, and DFT finished it. No distortion of lower symmetry was looked for, except any that an order of spins or orbitals brings, so the crystal may be unstable against one.", "The hull is built from a list of measured and predicted phases of these elements, in the same method. Most of those were relaxed by a learned potential and then loosely by DFT, which in a few left the potential's cell as it was.", "In our tests the cohesive energies of 22 transition metals missed by 0.4 eV per atom on average, and a compound carries its elements' errors in proportion.", "The states at the Fermi level are averaged over about 0.1 eV.", "A label such as Zr1 counts that element's sites, in the structure's order.", "Our list of phases has no other structure of this formula, so none was compared.", "r²SCAN puts the magnetic metals Cr, Fe and Co too low in energy beside many of their compounds, so one that has been made can seem unstable, most of all where that element is among its competing phases. In our tests, the formation energies of CoSb, Co₂P, Zr₂Co, HfCo₂, FeGe, FeSi and Cr₃Si lay about 0.1 to 0.2 eV per atom above measured ones, but those of Pt's alloys with Cr or Fe (CrPt₃, FePt, FePt₃ and Fe₃Pt) lay about as far below.", "r²SCAN can give a metal moments that are too large, or that the real one lacks, and can choose the wrong order."], "structure": {"cell": {"a": 5.951, "b": 4.097, "c": 7.05, "beta": 109.1}, "sites": [["Zr", "2e", 0.0242, 0.25, 0.2083], ["Zr", "2e", 0.6321, 0.25, 0.4033], ["Co", "2e", 0.1068, 0.25, 0.6062], ["Cu", "2e", 0.6735, 0.25, 0.814], ["Zn", "2e", 0.3492, 0.25, 0.9635]], "relaxed_in": "r²SCAN", "before_relaxation": {"source": "a calculated one from the Alexandria database", "space_group": "P2_1/m", "cell": {"a": 6.063, "b": 4.085, "c": 7.109, "beta": 109.37}, "sites": [["Zr", "2e", 0.0271, 0.25, 0.2105], ["Zr", "2e", 0.636, 0.25, 0.4045], ["Co", "2e", 0.1025, 0.25, 0.6051], ["Cu", "2e", 0.671, 0.25, 0.8131], ["Zn", "2e", 0.3451, 0.25, 0.9617]]}}, "values": {"formation_energy_eV_per_atom": -0.207, "energy_above_hull_meV_per_atom": 92, "cohesive_energy_eV_per_atom": 4.5, "band_gap_eV": 0.0, "states_at_fermi_level_per_eV_per_atom": 0.7, "unenhanced_sommerfeld_coefficient_mJ_per_K2_per_mol_of_atoms": 1.65, "density_g_per_cm3": 7.57, "volume_Å3_per_atom": 16.24, "magnetic_order": "antiferromagnetic", "kind_of_order_is_decided_in_this_method": true, "net_moment_μB_per_formula_unit": 0.0, "dimensions_of_bonding": 3, "is_polar": false, "nearest_neighbours_Å": {"Co–Zn": 2.46, "Cu–Zn": 2.48, "Zr–Co": 2.59}, "neighbours": {"Zr1": "3 Co at 2.68 Å, 3 Cu (2 at 2.76 and 1 at 2.88 Å), 3 Zn (2 at 2.97 and 1 at 2.98 Å) and 6 Zr at 3.07 to 3.51 Å", "Zr2": "3 Co (2 at 2.59 and 1 at 2.72 Å), 3 Cu (1 at 2.82 and 2 at 2.83 Å), 3 Zn (1 at 3.01 and 2 at 3.33 Å) and 6 Zr at 3.07 to 3.49 Å", "Co": "1 Zn at 2.46 Å, 6 Zr (2 at 2.59, 3 at 2.68 and 1 at 2.72 Å) and 2 Co at 2.61 Å", "Cu": "3 Zn (1 at 2.48 and 2 at 2.61 Å) and 6 Zr at 2.76 to 2.88 Å", "Zn": "1 Co at 2.46 Å, 3 Cu (1 at 2.48 and 2 at 2.61 Å), 2 Zn at 2.66 Å and 4 Zr (2 at 2.97, 1 at 2.98 and 1 at 3.01 Å)"}, "shortest_distances_of_other_pairs_Å": {"Co–Cu": 3.21}, "lowest_mixture_of_other_formulas": [{"formula": "Zr3Cu2Zn4", "space_group": "P-6", "share_of_atoms": 0.45, "formation_energy_eV_per_atom": -0.321, "structure_is_from": "our own calculations"}, {"formula": "ZrCo", "space_group": "Pm-3m", "share_of_atoms": 0.4, "formation_energy_eV_per_atom": -0.318, "structure_is_from": "the Materials Project"}, {"formula": "Zr3Cu8", "space_group": "Pnma", "share_of_atoms": 0.085, "formation_energy_eV_per_atom": -0.181, "structure_is_from": "the Materials Project"}, {"formula": "Zr7Cu10", "space_group": "Cmce", "share_of_atoms": 0.065, "formation_energy_eV_per_atom": -0.183, "structure_is_from": "the Materials Project"}], "energy_above_that_mixture_meV_per_atom": 92}, "notes_on_the_results": {"notes": ["The formation energy is relative to ω-Zr (lower in r²SCAN than its usual form), ferromagnetic fcc Co (lower in r²SCAN than its usual form), fcc Cu and hcp Zn."]}, "run_times": {"relaxation_and_ground_state": ["The learned potential PET-OMat, first guess at the structure, which DFT may not use (10 atoms): 10 s on 4 vCPUs (AMD EPYC).", "r²SCAN single point, 8 runs (10 atoms): from 13 s (200 k-points, light settings) to 31 s (60 k-points, spin-polarised) on 4 vCPUs (AMD EPYC), summing to 2.5 min.", "r²SCAN single point, 14 runs: from 13 s (10 atoms, 504 k-points) to 63 s (20 atoms, 120 k-points, spin-polarised, light settings) on 16 vCPUs (AMD EPYC), summing to 9.1 min.", "r²SCAN relaxation, 3 runs (10 atoms, 240 k-points, 7 steps): from 17 s to 58 s (spin-polarised) on 16 vCPUs (AMD EPYC), summing to 94 s.", "r²SCAN single point with band energies (10 atoms, 504 k-points, bands at 388 k-points, spin-polarised): 65 s on 16 vCPUs (AMD EPYC).", "Together these used 3.3 vCPU-hours."]}}